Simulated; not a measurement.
{"formula": "AgNiSe2", "space_group": "R-3m", "property": "magnetic ordering temperature, exchange couplings and magnons", "method": {"name": "r²SCAN linear response, with a classical Monte Carlo", "program": "The DFT code and UppASD 6.0.2"}, "notes": ["The spins are turned slightly, with all the electrons free to relax, and the energy is mapped on E = −Σ J e·e over pairs of unit vectors, so a positive J favours parallel spins.", "The Curie–Weiss temperature is much rougher than an ordering temperature, and can have the wrong sign where couplings compete.", "A coupling's neighbours are the number of such pairs that an atom of its first site has, on average.", "The remaining notes are on the crystal's structure and ground state.", "Without a U, r²SCAN can turn an insulating sulfide or selenide with moments into a metal, as r²SCAN did GaV₄S₈ in our tests, though most such metals had no gap in HSE06 either.", "r²SCAN can give a metal moments that are too large, or that the real one lacks, and can choose the wrong order."], "caution": "Some of these results are doubtful; see the notes after them.", "structure": {"cell": {"a": 3.601, "c": 19.53}, "sites": [["Ag", "3a", 0, 0, 0], ["Ni", "3b", 0, 0, 0.5], ["Se", "6c", 0, 0, 0.2349]], "relaxed_in": "r²SCAN", "starting_structure": "a calculated one from the Alexandria database"}, "values": {"curie_temperature_K": 199, "mean_field_temperature_K": 243, "curie_weiss_temperature_K": 243, "model_keeps_the_order": true, "magnon_bandwidth_meV": 244, "mean_spins_with_what_they_induce_μB": {"Ni": 0.98}, "chief_couplings": [{"pair": "Ni–Ni", "distance_Å": 3.6, "neighbours": 6, "J_meV": 2.31}, {"pair": "Ni–Ni", "distance_Å": 6.24, "neighbours": 6, "J_meV": -1.19}, {"pair": "Ni–Ni", "distance_Å": 7.2, "neighbours": 6, "J_meV": 7.49}, {"pair": "Ni–Ni", "distance_Å": 7.72, "neighbours": 6, "J_meV": 2.13}, {"pair": "Ni–Ni", "distance_Å": 8.52, "neighbours": 12, "J_meV": 1.48}, {"pair": "Ni–Ni", "distance_Å": 10.56, "neighbours": 6, "J_meV": -2.02}, {"pair": "Ni–Ni", "distance_Å": 14.4, "neighbours": 6, "J_meV": -2.25}]}, "ground_state": {"method": "r²SCAN", "program": "dft", "energy_above_hull_meV_per_atom": 49, "magnetic_order": "ferromagnetic"}, "notes_on_the_results": {"notes": ["In this calculation it is a metal.", "All of one atom's couplings add up to: Ni +62.8 meV. The model fades them out between 12 and 24 Å, and each sum is of the faded ones, though the chief couplings are given whole.", "In the model this order is stable against every small turn, so no spiral, canting or other order lies lower.", "Moments this small change their size as they turn, which the model leaves out, so the temperatures may be wrong by a factor of two or more. Couplings that oppose this order cancel 47% of those that favour it. The Monte Carlo's figure is sensitive to errors in that share.", "The magnons are from linear spin-wave theory without anisotropy, and the stiffness D of ħω = Dq² is 830 meV Å², the geometric mean of three principal values that run from 770 to 960. That is an exchange stiffness A of 4.4 pJ/m. But the long waves depend too much on distant couplings for that to be given as a value. The higher magnons would be broadened by the electrons' spin flips. The model holds these small moments at a fixed size, so its magnons may be far off.", "The response is on a k-mesh of 1,372 points, with a smearing of 0.1 eV.", "A metal's distant couplings converge slowly. In our test on 142 metals of up to 16 atoms, by the force theorem, a k-mesh 1.5 times as fine, with the couplings faded out by 36 Å, changed the mean-field temperature by a median 1%. It changed those stiffnesses and magnon speeds that we would give as values by a median 3%, and one in ten by over 14%, and it reversed the order's stability against small turns in 9 of the metals."]}, "run_times": {"this_property": ["r²SCAN single point (4 atoms, 242 k-points, spin-polarised, light settings): 5 s on 4 vCPUs (Intel Xeon).", "r²SCAN single point with exchange couplings (4 atoms, 1,372 k-points, spin-polarised): 9.6 min on 4 vCPUs (Intel Xeon).", "UppASD, classical Heisenberg Monte Carlo temperature scan with the model's ground state and spin waves (1 spin and 394 couplings per cell, supercells of some thousands of spins): 6.8 min on 2 vCPUs (AMD EPYC).", "Together these used 52 vCPU-minutes."]}}